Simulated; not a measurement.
{"formula": "Te", "space_group": "P3_121", "property": "relaxed structure and formation energy", "method": {"name": "r²SCAN+rVV10", "program": "dft", "known_error": "On crystals of molecules or chains in our tests, it missed measured formation enthalpies by 0.07 eV per atom and volumes by 3% on average."}, "notes": ["A learned potential took the relaxation's first steps, and DFT finished it. No distortion of lower symmetry was looked for, except any that an order of spins or orbitals brings, so the crystal may be unstable against one.", "The values with spin–orbit coupling rest on a further run, with no atom moved. All the others leave it out.", "The hull is built from a list of measured and predicted phases of these elements, in the same method. Most of those were relaxed by a learned potential and then loosely by DFT, which in a few left the potential's cell as it was.", "The formation energy is relative to trigonal Te.", "Its two gaps alone don't show whether spin–orbit coupling has inverted the bands.", "With spin–orbit coupling a gap in r²SCAN+rVV10 is usually too narrow, unless the bands are inverted, so it needn't be nearer the real one than the gap without."], "caution": "Some of these results are doubtful; see the notes after them.", "structure": {"cell": {"a": 4.466, "c": 5.949}, "sites": [["Te", "3a", 0.2649, 0, "1/3"]], "relaxed_in": "r²SCAN+rVV10", "before_relaxation": {"source": "a measured one from the Crystallography Open Database", "space_group": "P3_121", "cell": {"a": 4.457, "c": 5.929}, "sites": [["Te", "3a", 0.2633, 0, "1/3"]]}}, "values": {"formation_energy_eV_per_atom": 0.0, "energy_above_hull_meV_per_atom": 0, "cohesive_energy_eV_per_atom": 2.51, "band_gap_eV": 0.31, "gap_is_direct": false, "least_direct_gap_eV": 0.33, "density_g_per_cm3": 6.19, "volume_Å3_per_atom": 34.25, "magnetic_order": "none", "band_gap_with_spin_orbit_eV": 0.13, "least_direct_gap_with_spin_orbit_eV": 0.13, "dimensions_of_bonding": 1, "is_polar": false, "nearest_neighbours_Å": {"Te–Te": 2.85}, "neighbours": {"Te": "2 Te at 2.85 Å (103° apart)"}}, "measured": ["Measured at an unlisted temperature: a = 4.457 Å and c = 5.929 Å (Cherin and Unger, Acta Crystallographica 23, 670, 1967; COD 2310839). The relaxed volume is 0.7% larger. In the measured cell, the relaxed fractional coordinates put every atom within 0.01 Å of its measured place.", "The measured band gap is 0.335 eV, at 10 K, by optical absorption, on a single crystal, taken here to be of the form with space group P3_121 (Rigaux and Drilhon, Journal of the Physical Society of Japan, 1966).", "The measured electron mass is 0.07 mₑ, along c, the longitudinal mass (quoted by Alfieri and Jariwala, Advanced Science, 2026).", "The measured electron mass is 0.104 mₑ, in the basal plane, the transverse mass (quoted by Alfieri and Jariwala, Advanced Science, 2026).", "The measured hole mass is 0.22 mₑ, along c, for the upper valence band, H4 (quoted by Alfieri and Jariwala, Advanced Science, 2026).", "The measured hole mass is 0.115 mₑ, in the basal plane, the transverse mass, at liquid-helium temperature, by interband magneto-absorption, on a single crystal (Rigaux and Drilhon, Journal of the Physical Society of Japan, 1966).", "The measured bulk modulus is 19.4 GPa, by x-ray diffraction under pressure, on a single crystal (quoted by Hsueh et al., Physical Review B, 2000).", "The measured transverse speed of sound is 1.41 km/s, by timing ultrasonic pulses, on a polycrystal (Lin et al., Nature Communications, 2016).", "The measured Debye temperature is 152 K, in the low-temperature limit (quoted by KnowledgeDoor's Elements Handbook).", "The measured pressure of the first change of structure is 4 GPa, to triclinic Te-II, at room temperature, by Raman spectroscopy (Marini et al., arXiv:1102.4775, 2011).", "The measured melting point is 723 K (Machol, 1958).", "The measured heat capacity is 25.73 J/(K·mol of atoms), at 298 K (quoted by KnowledgeDoor's Elements Handbook).", "The measured standard entropy is 49.7 J/(K·mol of atoms), at 298 K (quoted by the CRC Handbook of Chemistry and Physics, 2000).", "The measured linear thermal expansion is −2.28 × 10⁻⁶/K, along c, at 20 °C (quoted by Wikipedia).", "The measured linear thermal expansion is 29.6 × 10⁻⁶/K, in the basal plane, at 20 °C (quoted by Wikipedia).", "The measured thermal conductivity of the lattice is 3.38 W/(m K), along c, at room temperature, on a high-purity bulk sample (quoted by Huang et al., 2020).", "The measured thermal conductivity of the lattice is 1.97 W/(m K), in the basal plane, at room temperature, on a high-purity bulk sample (quoted by Huang et al., 2020).", "The measured highest Raman-active phonon that isn't an LO mode is 141 cm⁻¹, at room temperature, by Raman scattering (quoted by Churchill et al., Nanoscale Research Letters, 2017).", "The measured static permittivity is 54, along c (quoted by Cheng et al., arXiv:1904.01927, 2019).", "The measured static permittivity is 33, in the basal plane (quoted by Cheng et al., arXiv:1904.01927, 2019).", "The measured electronic permittivity is 23, in the basal plane (quoted by KnowledgeDoor's Elements Handbook).", "The measured refractive index is 6.246, for light of 10 μm polarised along c, at room temperature (quoted by Durvasula and Murarka, GACIAC HB-84-01, 1984).", "The measured refractive index is 4.796, for light of 10 μm polarised in the basal plane, at room temperature (quoted by Durvasula and Murarka, GACIAC HB-84-01, 1984).", "The measured asymmetry of the field gradient of its Te atoms is 0.64, at 4.2 K, by Mössbauer spectroscopy, on a single crystal (quoted by Vianden, in a table of electric field gradients in metals).", "The measured elastic constants are C₁₁ = 32.6 GPa, C₁₂ = 8.45 GPa, C₁₃ = 25.7 GPa, C₃₃ = 71.7 GPa and C₄₄ = 30.9 GPa, at room temperature, on a single crystal (quoted by Yousefpour and Bhattacharya, arXiv:2612.09144, 2026).", "A measured gap includes the effects of vibrations and of spin–orbit coupling, which usually narrow it, and an optical one is lower again by the exciton's binding. Where the gap is indirect, a value that isn't said to be direct or indirect may be the lowest direct gap.", "Measured: band gap 0.33 eV.", "Measured: band gap 0.33 eV (298 K).", "Measured: band gap 0.32 eV (298 K).", "Measured: band gap 0.34 eV (298 K).", "Measured: band gap 0.32 eV (trigonal, quoted from earlier literature).", "Measured: cohesive energy 46 kcal/mol (heat of sublimation).", "Measured: cohesive energy 196.7 kJ/mol (standard enthalpy of atomisation).", "Measured: cohesive energy 197 kJ/mol (heat of atomisation).", "Measured: density 6.24 g/cm³ (hexagonal-rhombohedral, 293 K).", "Measured: density 6.25 g/cm³ (hexagonal-rhombohedral).", "Measured on Te (amorphous): formation enthalpy 2.7 kcal/mol (298 K, relative to crystalline Te).", "Measured on Te (amorphous): formation enthalpy 2.7 kcal/mol, or 0.117 eV/atom (298 K, amorphous precipitate).", "Measured: volume 33.99 Å³/atom (diffraction).", "Measured: volume 33.94 Å³/atom (diffraction).", "Measured: volume 34.00 Å³/atom (diffraction)."], "notes_on_the_results": {"notes": ["With a gap as narrow as this crystal's, r²SCAN+rVV10 can put the wrong valley lowest, as it does in Ge.", "The strongest bonds, judged by their lengths, form chains, and the shortest contact between those is Te–Te at 3.50 Å.", "Learned potentials relaxed some other structures of this formula and put them higher, and DFT didn't calculate them, so one may still be lower. The nearest are in space groups Pm-3m and Cmmm, and are estimated to lie about 40 and 45 meV per atom higher.", "The relaxed crystal is itself among the listed phases, one from the Materials Project, and the Materials Project or the COD lists a sample in its space group.", "No moments survive from a start with parallel spins.", "The band gap is indirect, from a point near k = (0.33, 0.33, 0.47) to H. At their nearest, the two edges' k-points lie 0.03 Å⁻¹ apart. The least direct gap lies at a point near k = (0.33, 0.33, 0.49). Here k is in the reciprocal axes of the conventional cell.", "In r²SCAN+rVV10, a gap as narrow as this crystal's is often half the real one, or less."]}, "run_times": {"relaxation_and_ground_state": ["r²SCAN+rVV10 single point, 2 runs (3 atoms): 3 s (144 k-points) and 13 s (100 k-points, spin-polarised) on 4 vCPUs (Intel Xeon).", "r²SCAN+rVV10 relaxation, 2 runs (3 atoms): 20 s (525 k-points, 4 steps) and 46 s (240 k-points, 10 steps) on 4 vCPUs (Intel Xeon).", "r²SCAN+rVV10 single point with band energies, 4 runs (3 atoms, 288 k-points): from 5 s (bands at 14 k-points) to 10 s (bands at 132 k-points) on 4 vCPUs (Intel Xeon), summing to 30 s.", "r²SCAN+rVV10+SOC single point with band energies (3 atoms, 144 k-points, bands at 10 k-points): 19 s on 4 vCPUs (Intel Xeon).", "r²SCAN+rVV10+SOC single point with band energies (3 atoms, 144 k-points, with a search for the band edges): 58 s on 16 vCPUs (Intel Xeon).", "Together these used 24 vCPU-minutes."]}}